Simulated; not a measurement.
{"formula": "Ag2Au8Si", "space_group": "Imm2", "property": "Mössbauer parameters", "of": {"nucleus": "197Au"}, "method": {"name": "r²SCAN", "program": "dft", "known_error": "Those of linear gold(I) were 11 to 38% too small, and those of square-planar gold(III) up to 1.9 mm/s off, most of all where the measured one is near zero."}, "notes": ["Spin–orbit coupling is left out, which can move the gradients at and beside Au. In our tests it moved some heavy elements' by next to nothing, and Bi's in Bi₂Se₃ by over half.", "Where the asymmetry is near 1, the signs and Vzz's axis say little."], "values": {"sites": {"Au1": {"isomer_shift_mm_per_s": null, "quadrupole_splitting_mm_per_s": 0.69, "Vzz_1e21_V_per_m2": 6.14, "asymmetry": 0.61, "Vzz_axis": "at 72° to its shortest bond (to Si)"}, "Au2": {"isomer_shift_mm_per_s": null, "quadrupole_splitting_mm_per_s": -0.65, "Vzz_1e21_V_per_m2": -6.07, "asymmetry": 0.18, "Vzz_axis": "at 31° to its shortest bond (to Au)"}, "Au3": {"isomer_shift_mm_per_s": null, "quadrupole_splitting_mm_per_s": -1.24, "Vzz_1e21_V_per_m2": -10.6, "asymmetry": 0.81}}}, "structure": {"cell": {"a": 5.999, "b": 13.581, "c": 4.788}, "sites": [["Ag", "4d", 0, 0.3121, 0], ["Au", "4c", 0.2602, 0, 0.4746], ["Au", "4d", 0, 0.1896, 0.4978], ["Au", "8e", 0.2355, 0.3711, 0.5007], ["Si", "2a", 0, 0, 0.8789]], "relaxed_in": "r²SCAN", "starting_structure": "a calculated one from the Alexandria database"}, "ground_state": {"method": "r²SCAN", "program": "dft", "energy_above_hull_meV_per_atom": 37, "magnetic_order": "none"}, "notes_on_the_results": {"notes": ["The parameters are for atoms at rest. Velocities are for the γ ray of 77.3 keV. The splitting has the sign of eQVzz, for the ground level's tabulated quadrupole moment Q of +547 mb (Stone, IAEA, INDC(NDS)-0833, 2021). A site's number counts its element's sites in the structure's order.", "At Au1 the isomer shift comes out as +0.86 mm/s.", "At Au2 the isomer shift comes out as −0.41 mm/s.", "At Au3 the isomer shift comes out as +1.08 mm/s.", "By Löwdin's projections in the DFT code, Au1's d orbitals hold 9.73 electrons, and dxy + dx²−y² − (dxz + dyz)/2 − dz² is −0.04, with z along the axis of Vzz; Au2's d orbitals hold 9.79 electrons, and dxy + dx²−y² − (dxz + dyz)/2 − dz² is +0.02, with z along the axis of Vzz; Au3's d orbitals hold 9.72 electrons, and dxy + dx²−y² − (dxz + dyz)/2 − dz² is +0.10, with z along the axis of Vzz. These counts move charge from anions to cations, so they compare only between sites with like neighbours, and to about 0.03 electron. A positive imbalance makes Vzz more positive, but uneven p orbitals, which aren't counted, often outweigh it.", "The isomer shift is against a source in Pt, from the density at the nucleus by a straight line that is fitted to the measured shifts of 12 sites. It misses those by nearly a fifth of their range, so the shift isn't given as a value.", "The remaining notes are on the crystal's structure and ground state.", "The crystal's relaxation began in space group Cm with 11 atoms in the primitive cell, and ended within 0.03 Å of the higher symmetry of space group Imm2."]}, "run_times": {"this_property": ["r²SCAN single point with electric field gradients (11 atoms, 975 k-points): 84 s on 16 vCPUs (Intel Xeon).", "r²SCAN single point with electric field gradients on a coarser k-mesh as a check (11 atoms, 480 k-points): 2.4 min on 4 vCPUs (Intel Xeon).", "r²SCAN single point (11 atoms, 480 k-points): 42 s on 16 vCPUs (AMD EPYC).", "Together these used 43 vCPU-minutes."]}}